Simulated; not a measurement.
{"step": "MoCl5* → MoCl4* + Cl*", "covered_by": "H*, 12 in the cell, or 10.7 a nm²", "face": "Mo(110)", "about": "Part of a network of reactions for the thermal atomic layer deposition of Mo on itself. The slab was cut from the crystal at rev-vdW-DF2's lattice (a = 3.149 Å), and is 6.7 Å thick, with its lowest 50% of atoms held. In rev-vdW-DF2's tests of this slab with Cl, CO and an adatom, a finer k-mesh than the energies' moved an energy of adsorption by up to 0.03 eV (1.5%), a wider cell (where the site was the same) by 0.02 eV (0.8%), and more held layers by 0.02 eV (0.9%), where the percentages are of those energies' mean size. ", "method": "Plane-wave PAW DFT in our DFT code. rev-vdW-DF2 made the structures and vibrations, from starts that learned potentials proposed, and r²SCAN+rVV10, optB88-vdW and RPBE are single points on those structures. optB88-vdW is close kin to rev-vdW-DF2, so their agreement shows little. RPBE has no dispersion, so it binds large fragments too weakly, to the slab and to each other. A star marks what is adsorbed. Energies are electronic, with no zero-point energy unless they say so. PET-MAD ran with D3 dispersion. The slab is Mo64, with its lowest 32 atoms held, in a cell of 1.12 nm² by 25 Å, with a dipole correction. Its k-mesh is 2×2 shifted for structures and 3×3 for energies, which are extrapolated from a Gaussian smearing of 0.2 eV. Each energy had a search for lower electronic states. rev-vdW-DF2's also tested for a magnet, and the other methods have spin only where it found one. In a bond or a structure the slab's atoms are marked (s) and the layer's (l), and z is from the slab's highest atom under the layer alone. Atoms count as bonded within 1.22 times the sum of their covalent radii plus 0.1 Å, and hollows of different stacking aren't told apart. Wavenumbers are with the slab held still, so by the reduced mass the stretch of a bond to one of its atoms is too low, by up to about half where that atom is much the lighter. The layer is held still too, so the stretch of a heavy atom's bond to one of its light atoms can be several times too low. The layer's copies are spectators, and whatever the equation names is added to them. Every structure has that same count, which stay whole on the slab but are arranged anew, and its energy is taken against the layer alone, as its own search arranged it, which needn't be the lowest way. What is added can squeeze the spectators into the rest of a small cell, which can cost more than on a wide face at this coverage. Only a metal atom that is added, bare or in a complex, may bond to spectators, and not if one of its ligands is their like. Any other bond to one counts as another species, and so as another step. Whether such a layer would form, or last at a process's temperature, isn't tested here. Each reactant and product is at its lowest found, in a cell of its own with the whole layer. But MoCl5* was sought by landing the free molecule, so a lower form may lie behind a barrier. A path may pass through such a form, and the values still count from the given one.", "the_layer_alone_in_rev-vdW-DF2": {"copies_by_their_bonds": {"H to 3 Mo": 12}}, "search": "The learned potential PET-MAD began 18 scans and 40 guesses with the bonds half made, tried tops in 32 further arrangements of the spectators, and refined the lowest. DFT tried 2 of its lowest paths, and a lower one may exist. Moves between sites, of the spectators too, are taken to be faster than the step.", "known_errors": ["Against 15 barriers of small molecules on Ru, Rh, Ir and NiAl, derived from measurements (three are those of functionals that match molecular beams, one of them RPBE), the mean absolute error was 0.41 eV (46% of the mean size) in rev-vdW-DF2, 0.50 (55%) in r²SCAN+rVV10, 0.35 (39%) in optB88-vdW and 0.16 (18%) in RPBE. On average rev-vdW-DF2 put the 7 from the gas 0.56 eV (77%) too low, the 5 splittings on the surface 0.29 eV (31%) too low and the 3 recombinations 0.28 eV (22%) too high. In rev-vdW-DF2, 29 differences between them of over 0.2 eV (0.87 on average) were 58% off, and 86% had the right sign. So rev-vdW-DF2 missed our pass mark (0.2 eV and 25%, with differences under 50% off and 85% right in sign). RPBE met it. Trends between faces are barely tested. No measured case had a halogen, a precursor or a large ligand, or was on Mo or a silicide.", "In all 26 whole reactions that were checked against tabulated enthalpies (of metal halides, carbonyls and RuO₄), all four methods put the way from the gaseous precursor to the film too far uphill, by a mean 1.6 to 1.9 eV a molecule (47% to 57% of the mean size). Their spread doesn't show this error, and how it's shared among the steps is unknown.", "That check is of clean faces. Among spectators only two values were checked, water's binding among O on Ru and CO's barrier to burning among O on Rh (with 0.44 of a layer, against the measured 0.5), and the mean absolute error was 0.18 eV (20% of the mean size) in rev-vdW-DF2, 0.33 (37%) in r²SCAN+rVV10, 0.18 (21%) in optB88-vdW and 0.27 (30%) in RPBE. These are too few for a pass.", "A lower arrangement may exist. A fragment that is no step's reactant has seldom had such a start.", "Of 161 random states and tops on covered faces, a search twice as long from another seed found one lower by over 0.1 eV for 29 (18%), by 1.12 eV at most, and only a higher one for 25. It found one for 1 of the 2 that had none.", "In 14 random cases with no spin in the narrower cells, VASP's r²SCAN+rVV10 gave the saddles' heights over their two ends within 0.008 eV of this program's on average (1.0% of their mean size), and 0.04 eV at worst."], "outcome": "The top is a saddle that was converged on DFT's forces, with a negative curvature along its mode. DFT relaxations from its two sides gave the structures before and after it. Those could stop at 0.05 eV/Å, so either may be a shelf and no true minimum.", "top_above_the_reactants_eV": {"covered": {"rev-vdW-DF2": 0.03, "r²SCAN+rVV10": 0.03, "optB88-vdW": 0.02, "RPBE": 0.02, "range": "0.01 eV, of values near zero (0.01 eV without RPBE)"}}, "top_above_the_free_molecule_eV": {"covered": {"rev-vdW-DF2": -4.76, "r²SCAN+rVV10": -5.17, "optB88-vdW": -4.62, "RPBE": -2.4, "range": "2.77 eV, 65% of their mean size (0.55 eV without RPBE)", "signs": "agree"}}, "rates": {"about": "By transition-state theory, at kT/h over the highest in free energy of the top and the two sides, with no tunnelling, diffusion or count of equivalent paths. Where two fragments meet, a constant is per site, and is to be multiplied by both coverages. The adsorbate's atoms vibrate harmonically on a rigid slab, with imaginary modes and those under 50 cm⁻¹ raised to that, which understates the entropy of what is loosely bound. They leave out the layer's own vibrations and the entropy of its arrangements. The products apart have no energy here, so no rise to them is counted.", "°C": [200, 300, 400], "forward": {"rev-vdW-DF2_zero_point_change_to_the_top_eV": 0.0, "rev-vdW-DF2_prefactor_over_the_top_at_300_°C_per_s": "1.8e+12", "log10_rate_constant_per_s": {"rev-vdW-DF2": [12.0, 12.0, 12.1], "r²SCAN+rVV10": [12.0, 12.0, 12.1], "optB88-vdW": [12.1, 12.1, 12.2], "RPBE": [12.1, 12.2, 12.2], "range": [0.1, 0.2, 0.1], "range_without_RPBE": [0.1, 0.1, 0.1]}}, "from_the_gas": {"about": "Of an ideal gas that is trapped at every collision, and then either leaves or takes this step, on 15 sites a nm². It assumes a free way to where the path begins, which may be a ready hole in the layer, so the real chance may be orders of magnitude lower.", "collisions_per_site_and_s_at_10_Pa": [4900.0, 4400.0, 4100.0], "log10_chance_per_collision_if_the_way_in_is_free": {"rev-vdW-DF2": [0.0, 0.0, 0.0], "r²SCAN+rVV10": [0.0, 0.0, 0.0], "optB88-vdW": [0.0, 0.0, 0.0], "RPBE": [0.0, 0.0, 0.0], "range": [0.0, 0.0, 0.0], "range_without_RPBE": [0.0, 0.0, 0.0]}}}, "in_rev-vdW-DF2": {"apart": {"MoCl5*": "Mo to 4 Mo; Cl to 2 Mo (×3); Cl to 3 Mo", "MoCl4*": "Mo to 3 Mo; Cl to 2 Mo; Cl to 1 Mo (×2); Cl to 3 Mo"}, "along_the_path": {"before": {"eV_against_the_top_on_the_structures_mesh": -0.04, "parting_Mo1–Cl4_Å": 2.66, "bonded": "Mo to 4 Mo; Cl to 2 Mo (×3); Cl to 3 Mo"}, "top": {"eV_against_the_top_on_the_structures_mesh": 0.0, "parting_Mo1–Cl4_Å": 3.17, "bonded": "Mo to 4 Mo; Cl to 2 Mo (×3); Cl to 3 Mo"}, "after": {"eV_against_the_top_on_the_structures_mesh": -0.3, "parting_Mo1–Cl4_Å": 4.17, "bonded": "Mo to 3 Mo; Cl to 2 Mo (×3); Cl to 3 Mo"}}, "at_the_top": {"bonds_to_the_slab_Å": {"Mo1–Mo(s)": [2.52, 2.69, 2.69, 3.45], "Cl2–Mo(s)": [2.56, 2.59], "Cl3–Mo(s)": [2.57, 2.58, 2.64], "Cl4–Mo(s)": [2.49, 2.6], "Cl5–Mo(s)": [2.65, 2.67]}, "own_bonds_Å": {"Mo1–Cl2": 2.4, "Mo1–Cl3": 2.72, "Mo1–Cl5": 2.51, "Mo1–Cl6": 2.34}, "bader_charge_e": -1.67, "bader_charges_e": {"Mo1": 0.96, "Cl2": -0.51, "Cl3": -0.55, "Cl4": -0.52, "Cl5": -0.53, "Cl6": -0.53}, "work_function_eV": {"the_layer_alone": 4.84, "with_it": 5.42}, "wavenumbers_cm-1": "28 73 75 96 121 130 143 159 164 170 188 193 199 230 242 246 300 351", "to_the_nearest_spectators_Å": ["Cl4–H(l) 2.44", "Cl4–H(l) 2.50", "Cl5–H(l) 2.53"], "structure_Å": "Mo1 0.00 0.00 2.09; Cl2 2.40 -0.04 2.28; Cl3 -2.70 0.29 1.99; Cl4 1.17 2.94 2.26; Cl5 0.20 -2.49 2.32; Cl6 -0.45 0.45 4.34; Mo(s) 2.43 -1.23 -0.02; Mo(s) 1.51 1.29 0.28; Mo(s) -0.33 -1.34 -0.02; Mo(s) -1.21 1.23 0.03; Mo(s) -3.05 -1.29 -0.01; Mo(s) -3.97 1.30 0.00; Mo(s) 0.57 3.88 0.03; Mo(s) 0.62 -3.84 0.05; H(l) 3.10 2.26 0.92; H(l) -1.01 2.89 1.05; H(l) -1.98 -2.36 1.04"}}, "notes": ["The clean face's top is no saddle.", "Where a top lies below the reactants or the products, the barrier is only the rise to the higher of those."], "doubts": ["The barrier to getting through the layer from the gas has no estimate here, and may be what limits this step.", "Some of these results are doubtful; see the notes after them."], "notes_on_the_results": {"doubts": ["In rev-vdW-DF2 1 of 5 starts of MoCl5* didn't stay as they were. The lowest of those became MoCl4* + Cl*, 0.01 eV above the given state, which may be short-lived.", "On PET-MAD 9 of 56 starts of MoCl5* broke up, so it may split where it reaches the slab, as most of those starts put it in a ready hole in the layer. Its state is only the lowest that stayed whole.", "In MoCl5* one Mo–Cl bond is 2.90 Å, against another's 2.34, so that ligand has nearly left.", "In rev-vdW-DF2 2 of 4 starts of MoCl5* on the clean face didn't stay as they were. The lowest of those became MoCl* + 4 Cl*, 1.61 eV below the given state, which may be short-lived.", "On PET-MAD 62 of 64 starts of MoCl5* on the clean face broke up, so it may split as it lands. Its state is only the lowest that stayed whole.", "On PET-MAD 7 of 56 starts of MoCl4* broke up, so it may split where it reaches the slab, as most of those starts put it in a ready hole in the layer. Its state is only the lowest that stayed whole.", "In rev-vdW-DF2 4 of 5 starts of MoCl4* on the clean face didn't stay as they were. The lowest of those became MoCl2* + 2 Cl*, 0.98 eV below the given state, which may be short-lived.", "On PET-MAD 63 of 64 starts of MoCl4* on the clean face broke up, so it may split as it lands. Its state is only the lowest that stayed whole.", "On a rigid slab the saddle has no imaginary mode, so its lowest one is left out of the rates."]}, "run_times": ["a search for a fragment's layers with the learned potential PET-MAD (90 atoms): 822 s on 16 vCPUs (AMD EPYC).", "anneals by molecular dynamics, and relaxations with a learned potential, and not DFT (76 atoms): 95 s on one shared H100.", "relaxations with a learned potential, and not DFT (76 atoms): 1 s on one shared H100.", "rev-vdW-DF2 relaxation of a slab in our DFT code, 5 runs (76 atoms): 32 to 54 s each on 16 vCPUs (AMD EPYC).", "rev-vdW-DF2 single point on a slab in our DFT code, with a search for lower electronic states, 4 runs (76 to 82 atoms): 19 to 364 s each on 16 vCPUs (AMD EPYC).", "a search for a fragment's poses with the learned potential PET-MAD (70 atoms): 334 s on 16 vCPUs (AMD EPYC).", "a search for a step's saddles with the learned potential PET-MAD, 2 runs (70 to 82 atoms): 508 to 656 s each on 16 vCPUs (AMD EPYC).", "a search for a fragment's poses among spectators with the learned potential PET-MAD (82 atoms): 478 s on 16 vCPUs (AMD EPYC).", "rev-vdW-DF2 search for a saddle and its ends in our DFT code, with the learned potential PET-MAD choosing the steps (82 atoms): 376 s on 16 vCPUs (AMD EPYC).", "r²SCAN+rVV10 single point on a slab in our DFT code, with a search for lower electronic states, 2 runs (76 to 82 atoms): 164 to 168 s each on 16 vCPUs (AMD EPYC).", "optB88-vdW single point on a slab in our DFT code, with a search for lower electronic states, 2 runs (76 to 82 atoms): 36 to 43 s each on 16 vCPUs (AMD EPYC).", "RPBE single point on a slab in our DFT code, with a search for lower electronic states, 2 runs (76 to 82 atoms): 33 to 39 s each on 16 vCPUs (AMD EPYC).", "rev-vdW-DF2 force constants of an adsorbate by finite differences in our DFT code (82 atoms): 403 s on 16 vCPUs (AMD EPYC)."]}